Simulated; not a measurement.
{"formula": "Rb3Fe(PO4)2", "space_group": "C2/m", "property": "refractive index and optical absorption", "method": {"name": "r²SCAN+U by independent particles, moved to HSE06's gap, without excitons, local fields, phonons or spin–orbit coupling", "program": "dft", "known_error": "We have no test on magnets, and in our tests on 54 other crystals with direct gaps over 1.2 eV, it missed the refractive index measured below the gap by 3% on average."}, "notes": ["In a magnet one shift for all transitions is crude, and those within an ion's own shell, which colour many such crystals, are missing.", "The onsets share the error of HSE06's gap. In our tests on 44 magnetic insulators of 3d metals, HSE06 missed the measured gap, mostly an edge of absorption, by 0.7 eV on average, and was usually too wide.", "The remaining notes are on the crystal's structure and ground state.", "In our tests on oxides, the gap in r²SCAN with a U missed measured ones by 0.5 eV on average, and was about as often too wide as too narrow.", "r²SCAN+U can choose the wrong magnetic order, or give one to a crystal that really has none."], "values": {"refractive_index_at_long_wavelengths": 1.72, "electronic_permittivity": 2.95, "refractive_index_at_589_nm": 1.76, "refractive_index_at_589_nm_by_polarisation": {"at 3° from c": 1.74, "nearly perpendicular to the bc plane": 1.77, "nearly perpendicular to the ac plane": 1.77}, "birefringence_at_long_wavelengths": 0.03, "birefringence_at_589_nm": 0.034, "abbe_number": 20, "onset_of_direct_absorption_at_1_per_μm_eV": 3.54, "onset_above_band_gap_eV": 0.09, "onset_of_direct_absorption_at_10_per_μm_eV": 3.71, "direct_absorption_at_589_nm_per_μm": 0, "efficiency_of_an_ideal_solar_cell_0.5_μm_thick_by_direct_absorption_percent": 1.2}, "structure": {"cell": {"a": 9.325, "b": 5.446, "c": 8.044, "beta": 90.48}, "sites": [["Rb", "2a", 0, 0, 0], ["Rb", "4i", 0.3435, 0, 0.7641], ["Fe", "2c", 0, 0, 0.5], ["P", "4i", 0.3253, 0, 0.297], ["O", "4i", 0.1619, 0, 0.3342], ["O", "4i", 0.3425, 0, 0.1087], ["O", "8j", 0.1039, 0.2666, 0.6301]], "relaxed_in": "r²SCAN+U (U = 2.5 eV on Fe)", "starting_structure": "a calculated one, made by putting other elements into a structure from the Materials Project or the Crystallography Open Database and relaxing it with the learned potential PET-OMat"}, "ground_state": {"method": "r²SCAN+U", "program": "dft", "energy_above_hull_meV_per_atom": 0, "magnetic_order": "antiferromagnetic"}, "notes_on_the_results": {"notes": ["Every transition is moved up by 1.12 eV, which makes the least direct gap 3.45 eV, as in HSE06. That is also its band gap, to within 0.02 eV.", "The transition across r²SCAN+U's least direct gap is forbidden or nearly so: its Kane energy 2|p|²/m is under 0.01 eV. No transition at that point up to 3.0 eV higher has a mean Kane energy of 1 eV.", "The polarisations' onsets lie close together: their spread, from where one reaches 1 per μm to where all do, is 0.08 eV.", "Up to 10 eV, the mean ε₂, smoothed by 0.1 eV, has peaks of 1.6 at 3.9 eV, 1.4 at 6.4 eV and 0.30 at 7.3 eV."]}, "run_times": {"this_property": ["HSE06 single point with band energies (28 atoms, 18 k-points, bands at 9 k-points, spin-polarised): 31 s on 16 vCPUs (AMD EPYC).", "r²SCAN+U single point with independent-particle optics (28 atoms, 96 k-points, 48-point k-mesh for the optics, 198 bands, k·p interpolation between the k-points, spin-polarised): 93 s on 16 vCPUs (Intel Xeon).", "r²SCAN+U single point with independent-particle optics (28 atoms, 96 k-points, 1 k-point for the optics, 51 empty bands, spin-polarised): 29 s on 16 vCPUs (AMD EPYC).", "Together these used 41 vCPU-minutes."]}}